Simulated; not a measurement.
{"property": "capture of carriers at a defect's level", "host": "monoclinic ZrO₂", "formula": "ZrO2", "space_group": "P2_1/c", "defect": "vanadium (V, which isn't a vacancy) on a site of Zr", "symbol": "V_Zr", "level": "(-1/-2)", "series": ["Capture at the levels of V_Zr in monoclinic ZrO₂", "Capture at the (-1/-2) level of V_Zr in monoclinic ZrO₂, alone and with a neighbouring defect", "Capture at the (-1/-2) level of defects on a site of Zr in monoclinic ZrO₂", "Capture at the (-1/-2) level of V on a cation's site, in several hosts"], "method": "Every value is calculated by DFT, and not measured, in our plane-wave PAW DFT code. Each is under its method's name: the screened hybrid HSE06; DD-r²SCAN, which is r²SCAN with a share of 1/ε∞ = 0.206 of unscreened exact exchange; the middle-range hybrid HISS; or plain r²SCAN, whose gap is too narrow. The cell has 144 sites, on r²SCAN's lattice, with one mean-value k-point and smooth cutoffs centred on 510 eV (HSE06 and HISS) and 540 eV (DD-r²SCAN and r²SCAN). Each charge's start came from a search of many sites, shapes and spins in r²SCAN and HSE06. HSE06 relaxed those starts. To find two states that a downhill path joins, one charge's structure is then given the other charge and relaxed. Each method relaxed both states at those spins, and followed each along the line through the minima, with closed shells kept unpolarised. Lower electronic states were searched for at both minima's structures, and not at the other points. The points take a looser SCF tolerance than the default, which moved a test's energy by under 0.2 meV. Where the carrier leaves its orbital on the defect, the difference of the two curves is extended as a straight line. Levels have Kumagai and Oba's correction (Phys. Rev. B 89, 195205), and count from that method's own band edges. The ions beyond the cell are added, as a second vibration that a point charge displaces, to the relaxation energies, Huang–Rhys factors, light, barriers and cross-sections. Cross-sections follow Alkauskas, Yan and Van de Walle (Phys. Rev. B 90, 075202), on each method's anharmonic curves. All take HSE06's electron–phonon coupling with the bands within 26 meV of the edge, uncorrected for the cell's charge, and a point charge's Sommerfeld factor at HSE06's harmonic mean mass. That analysis is by our own code. There is no spin–orbit coupling, dispersion term, vibrational entropy or narrowing of the gap by vibrations.", "lab_check": {"result": "This kind missed most of the marks that were set before it was compared with measurements. Only its levels passed. The figures are HSE06's, mostly for Si, Ge and GaN, and no gate oxide or silicon nitride was checked.", "levels": "Passed in HSE06 and DD-r²SCAN, and missed in the other two. 55 of 57 were found, and missed by 0.13 eV on average (10% of the gap), and by up to 0.67. DD-r²SCAN's missed by 0.13, HISS's by 0.18 and r²SCAN's by 0.28. Differences within a host missed by 0.14 eV, which is 90% of their mean size, though those over 0.2 eV had the right sign in 93% of pairs. The only three in oxides (Ga₂O₃ and ZnO) were all about 0.4 eV too shallow (34 to 71% of their depth). HSE06's gaps of GaN and AlN are 8% too narrow, and the other hybrids' 5 to 16% too wide. Oxides' gaps may be further off.", "relaxation_energies": "Missed. 20 were too large by 0.17 eV on average (53% of the measured mean), as an offset and not a factor, and the other hybrids' were larger still. In GaN about 0.07 eV of that comes from how the measured ones are defined. Changes within a host were good to 28%, and those over 0.1 eV had the right sign in 96% of pairs. Ten phonon energies were 37% too low, largely as they leave out the ions beyond the cell.", "light": "Missed. All 16 energies were too low, by 0.45 eV on average (17%; DD-r²SCAN's missed by 12% and HISS's by 11%) and by up to 1.3 in ZnO, though changes over 0.2 eV within a host all had the right sign. Ten widths in GaN were within 11% on average, but their order was unreliable.", "cross_sections": "Missed badly. 30 of 44 got a value. The 16 that release under three times their relaxation energy were off by a median factor of 10, and by up to 10⁵. The other 14 were off by a median factor of about 6,000, and by up to 10¹⁰ or more, nearly all too low, as were all 7 at attractive centres.", "barriers": "Missed. The cross-sections' own had a value for only 11, which missed by 0.02 eV on average, or as much as their size. Of the 16 classical barriers on the curves, 8 were under 0.1 eV, and the rest were 0.12 to 2.3 eV. So a high barrier or a small cross-section here doesn't show that the real capture is slow."}, "known_error": "A random sample, of 69 levels of 25 defects, was repeated in HSE06 in a cell about twice as large, at one k-point. In gaps over 2 eV the levels moved by 0.3% of the gap on average, the relaxation energies by 1.5% of their mean and the barriers by 5% of theirs. In narrower gaps those were 1.3%, 7% and 27%, the last mostly in a few cases. Cross-sections typically moved under twofold, but at worst by over 10⁵ (in Ge). By the later, fuller set of those repeats, about one in nine distances between the minima, and one in seven Huang–Rhys factors, moved by 10% or more. Searching 26 crossings in all coordinates changed their barriers by about 20% of their mean, and lowered 5 by over 0.1 eV. In a small cell, VASP's HSE06 repeated 172 sums of the two relaxation energies to 0.3% of their mean in the wider gaps, and to 0.5% in the narrower. In one more it ended in another electronic state, and was 55% higher. A barrier that rests on an extended curve is rough. Searching 47 defects again, with three times the random moves, found a state that was over 0.1 eV lower at 5 of their 154 stable charges (3%), all in oxides.", "definitions": "Q is the mass-weighted distance along the straight line from the higher charge's minimum (x = 0) to the lower's (x = 1). A charge's relaxation energy is its energy at the other's structure above its own minimum. Its phonon energy is from the cell's curvature along Q about that minimum, and its Huang–Rhys factor counts the phonons in its relaxation. A barrier on the curves is the least classical energy at which the two states meet, with the carrier at its band's edge. Tunnelling or a crossing off the line can make a real activation energy far lower, and a repulsive centre's field adds to it. Marcus's is (released − λ)²/4λ, for the mean relaxation energy λ, where the two are within twofold. A capture is inverted if it releases more than the final charge's relaxation energy. Light's energies are vertical ones, between the level and that band's edge. They're given where they lie in the gap and both charges keep the carrier on the defect, and don't show that it glows. A width is at half height, for a Gaussian. It takes one vibration along the line for all those in the cell, and so is narrower than they would give wherever soft and stiff ones both take part. A cross-section is for direct capture by many phonons alone, into one final structure, and is the coefficient over √(3kT/m), with the density-of-states mass. It leaves out capture through excited or hydrogen-like states, other vibrations, Auger capture and light, so a real one can be far larger. The carrier is taken to be in its band, though many oxides trap holes by themselves. A host's atom between the sites, with an empty site beside it, has sometimes just swung aside by about 1 Å, with its bonds whole. A small v is a vacancy.", "notes_with_values_in_HSE06_unless_they_name_another_method": ["In this host HSE06 traps a hole with no defect, about 0.18 eV from its band's edge. So a defect binds one only by as much as its level is deeper than that."], "band_gap_eV": {"HSE06": 5.29, "DD-r²SCAN": 6.01, "HISS": 6.14, "r²SCAN": 4.15}, "level_above_valence_band_eV": {"HSE06": 4.48, "DD-r²SCAN": 4.76, "HISS": 4.93, "r²SCAN": 3.8}, "distance_between_the_minima_u½Å": {"HSE06": 2.13, "DD-r²SCAN": 2.09, "HISS": 1.99, "r²SCAN": 2.17}, "longest_move_of_an_atom_Å": {"HSE06": 0.23, "DD-r²SCAN": 0.22, "HISS": 0.21, "r²SCAN": 0.23}, "part_of_each_relaxation_energy_from_ions_beyond_the_cell_eV": 0.27, "states": [{"charge": -1, "net_spin_μB": 2, "structure_in_HSE06": "One V lies on a 7-fold site of Zr, with 7 O at 2.01 to 2.33 Å.", "relaxation_energy_eV": {"HSE06": 1.05, "DD-r²SCAN": 1.08, "HISS": 1.15, "r²SCAN": 0.91}, "phonon_energy_meV": {"HSE06": 40, "DD-r²SCAN": 42, "HISS": 45, "r²SCAN": 37}, "Huang_Rhys_factor": {"HSE06": 22.0, "DD-r²SCAN": 22.0, "HISS": 22.0, "r²SCAN": 21.0}}, {"charge": -2, "net_spin_μB": 3, "structure_in_HSE06": "One V lies on a 7-fold site of Zr, with 6 O at 2.04 to 2.30 Å.", "relaxation_is_a_rough_one_from_an_extended_curve_in": "r²SCAN", "relaxation_energy_eV": {"HSE06": 1.08, "DD-r²SCAN": 1.12, "HISS": 1.19, "r²SCAN": 0.88}, "phonon_energy_meV": {"HSE06": 38, "DD-r²SCAN": 39, "HISS": 43, "r²SCAN": 33}, "Huang_Rhys_factor": {"HSE06": 25.0, "DD-r²SCAN": 25.0, "HISS": 25.0, "r²SCAN": 22.0}}], "electron_capture": {"reaction": "V_Zr(-1) + e⁻ → V_Zr(-2)", "centre": "repulsive", "energy_released_eV": {"HSE06": 0.81, "DD-r²SCAN": 1.25, "HISS": 1.2, "r²SCAN": 0.35}, "barrier_rests_on_an_extended_curve_in": "DD-r²SCAN and r²SCAN", "barrier_on_the_curves_eV": {"HSE06": 0.02, "DD-r²SCAN": 0.0, "HISS": 0.0, "r²SCAN": 0.09}, "Marcus's_barrier_eV": {"HSE06": 0.02, "DD-r²SCAN": 0.01, "HISS": 0.0, "r²SCAN": 0.08}, "emitted_light_eV": {"DD-r²SCAN": 0.13}, "absorbed_light_that_frees_the_carrier_eV": {"HSE06": 1.86, "DD-r²SCAN": 2.34, "HISS": 2.35, "r²SCAN": 1.26}, "direct_multiphonon_cross_section_at_300_K_cm²": {"HSE06": 3.5e-18, "DD-r²SCAN": 6.1e-18, "HISS": 5.7e-18, "r²SCAN": 3.3e-19}, "its_range_among_the_hybrids_in_decades": 0.2, "in_HSE06": {"coupling_eV_per_u½Å": 0.0059, "coupling_taken_at": "V_Zr(-2)", "Sommerfeld_factor_at_300_K": 0.012, "coefficient_at_300_K_cm³_per_s": 2.4e-11, "cross_section_cm²": {"150 K": 1e-18, "450 K": 5.8e-18}, "its_activation_energy_near_300_K_eV": 0.04}}, "hole_capture": {"reaction": "V_Zr(-2) + h⁺ → V_Zr(-1)", "centre": "attractive", "energy_released_eV": {"HSE06": 4.48, "DD-r²SCAN": 4.76, "HISS": 4.93, "r²SCAN": 3.8}, "barrier_rests_on_an_extended_curve_in": "HSE06, DD-r²SCAN, HISS and r²SCAN", "barrier_on_the_curves_eV": {"HSE06": "over 2.5", "DD-r²SCAN": "over 2.5", "HISS": "over 2.5", "r²SCAN": "over 2.5"}, "Marcus's_barrier_eV": {"HSE06": "over 2.5", "DD-r²SCAN": "over 2.5", "HISS": "over 2.5", "r²SCAN": 2.36}, "emitted_light_eV": {"HSE06": 3.43, "DD-r²SCAN": 3.67, "HISS": 3.79, "r²SCAN": 2.89}, "its_width_at_0_K_eV": {"HSE06": 0.53, "DD-r²SCAN": 0.54, "HISS": 0.57, "r²SCAN": 0.49}, "absorbed_light_that_frees_the_carrier_eV": {"DD-r²SCAN": 5.88, "HISS": 6.12}, "doubts_on_the_cross_section": "In HSE06 the capture releases over three times its relaxation energy, where one vibration gives far too little, and other routes usually take over. The coupling along the line is very weak, as it is where symmetry forbids it, so other vibrations, or a band just past the edge, may carry the capture. An attractive centre often captures much faster through its hydrogen-like states.", "direct_multiphonon_cross_section_at_300_K_cm²": {"HSE06": "under 1e-24", "DD-r²SCAN": "under 1e-24", "HISS": "under 1e-24", "r²SCAN": "under 1e-24"}, "in_HSE06": {"coupling_eV_per_u½Å": 0.0016, "coupling_taken_at": "V_Zr(-1)", "Sommerfeld_factor_at_300_K": 26.0}}, "agreement_between_methods": {"the_level_lies": {"in the gap's upper half": "HSE06, DD-r²SCAN, HISS and r²SCAN"}, "the_lower_barrier_on_the_curves_is": {"the electron's": "HSE06, DD-r²SCAN, HISS and r²SCAN"}, "the_electron's_capture_is": {"not inverted": "HSE06 and r²SCAN", "inverted": "DD-r²SCAN and HISS"}, "the_hole's_capture_is": {"inverted": "HSE06, DD-r²SCAN, HISS and r²SCAN"}, "range_of_λ_among_the_hybrids_as_percent_of_its_mean": 9}, "atoms_in_HSE06": {"orbital_that_takes_the_carrier": "By Löwdin's projections at x = 0.5 and one k-point, which can make like atoms differ, it has 84% on V1 (mostly d), and 0% on the half of the atoms that is furthest from the defect.", "bonds_and_near_distances_that_change_most_Å_from_-1_to_-2": ["O7–V1 2.328 → 2.714", "O4–V1 2.130 → 2.263", "O3–V1 2.051 → 2.166", "O5–V1 2.191 → 2.303", "O7–Zr1 2.213 → 2.152", "Zr2–O1 2.026 → 1.967"], "columns": "atom | place at x = 0, in Å from the defect's middle | move to x = 1, in Å | moments at x = 0 and 1, in μB | Bader charges likewise", "nearest_atoms": ["V1 | 0.00 0.00 0.00 | -0.05 0.09 -0.12 | 1.83 2.62 | 2.02 1.57", "O1 | -1.67 1.10 -0.23 | -0.12 0.05 -0.03 | 0.02 0.04 | -1.31 -1.32", "O2 | -0.76 -0.70 -1.76 | -0.03 0.00 -0.15 | 0.01 0.03 | -1.31 -1.33", "O3 | -1.18 -1.47 0.81 | 0.02 -0.05 0.00 | 0.03 0.03 | -1.31 -1.33", "O4 | 1.57 -1.10 -0.92 | 0.08 -0.04 -0.04 | 0.01 0.03 | -1.38 -1.40", "O5 | 0.68 1.47 1.48 | 0.04 0.02 0.06 | 0.01 0.02 | -1.37 -1.38", "O6 | 1.11 1.56 -1.15 | 0.04 0.05 -0.03 | 0.01 0.03 | -1.37 -1.38", "O7 | 1.17 -1.06 1.71 | 0.12 -0.12 0.15 | 0.00 0.02 | -1.37 -1.37", "Zr1 | 2.22 -2.58 0.48 | -0.01 0.02 0.01 | 0.01 0.01 | 2.73 2.73", "Zr2 | -2.87 2.58 0.49 | -0.04 0.02 0.00 | 0.01 0.03 | 2.72 2.70"]}, "curves_in_HSE06": {"columns": "x | Q in u½Å | the cell's energy in eV above its own minimum, of V_Zr(-1) | of V_Zr(-2). Brackets mark a point that the curve leaves out, as one charge's electrons are changing their state there or before it, and a dash one that wasn't obtained.", "points": ["-1.44 | -3.06 | 2.662 | –", "-1.12 | -2.38 | 1.448 | –", "-0.78 | -1.66 | 0.636 | –", "-0.41 | -0.87 | 0.160 | (1.187)", "0.00 | 0.00 | 0.000 | 0.810", "0.25 | 0.53 | 0.053 | 0.452", "0.50 | 1.06 | 0.206 | 0.198", "0.75 | 1.60 | 0.449 | 0.049", "1.00 | 2.13 | 0.778 | 0.000", "1.42 | 3.02 | 1.511 | 0.134", "1.89 | 4.03 | 2.584 | 0.590", "2.39 | 5.09 | (3.960) | 1.388", "2.93 | 6.23 | (5.699) | 2.588"]}, "host_crystal": {"primitive_cell_Å": ["5.1534 0.0000 -0.0098", "0.0000 5.2249 0.0000", "-0.8617 0.0000 5.2606"], "supercell_matrix": [[-1, -2, -1], [1, -2, 1], [-2, 1, 1]], "nearest_image_Å": 12.5, "means_over_directions_in_r²SCAN": {"optical_permittivity": 4.86, "static_permittivity": 20.1, "mean_longitudinal_optical_phonon_meV": 87}, "masses_of_one_band_and_valley_in_HSE06": {"electron": {"density_of_states": 3.1, "harmonic_mean": 1.4}, "hole": {"density_of_states": 3.3, "harmonic_mean": 2.6}}}, "run_times": ["HSE06 relaxation and search for lower electronic states in our DFT code, 3 runs (144 atoms): 24 to 28 s each on one H100.", "HSE06 in our DFT code: both charges' relaxations, the points of both curves, and the searches for lower electronic states (144 atoms): 223 s on one H100.", "HSE06 relaxation of the perfect supercell, and band edges in the primitive cell, in our DFT code (144 atoms): 16 s on one H200.", "HSE06 electron–phonon couplings with the band edges in our DFT code (144 atoms): 181 s on one H100.", "DD-r²SCAN in our DFT code: both charges' relaxations, the points of both curves, and the searches for lower electronic states (144 atoms): 273 s on one H100.", "DD-r²SCAN relaxation of the perfect supercell, and band edges in the primitive cell, in our DFT code (144 atoms): 24 s on one H200.", "HISS in our DFT code: both charges' relaxations, the points of both curves, and the searches for lower electronic states (144 atoms): 286 s on one H100.", "HISS relaxation of the perfect supercell, and band edges in the primitive cell, in our DFT code (144 atoms): 33 s on one H200.", "r²SCAN in our DFT code: both charges' relaxations, the points of both curves, and the searches for lower electronic states (144 atoms): 594 s on 32 vCPUs (AMD EPYC).", "r²SCAN relaxation of the perfect supercell, and band edges in the primitive cell, in our DFT code (144 atoms): 12 s on 32 vCPUs (AMD EPYC)."]}